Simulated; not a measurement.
{"formula": "YCr2Si2C", "space_group": "P4/mmm", "property": "relaxed structure and formation energy", "method": {"name": "r²SCAN", "program": "dft", "known_error": "On magnetic metals in our tests, it missed measured formation enthalpies by 0.08 eV per atom and volumes by 2% on average. Its competing phases and elements may have used any of our builds. Put on one zero, their energies agreed within 0.13 meV per atom in nine of ten, but about one magnetic run in fifty ended in another state."}, "notes": ["A learned potential took the relaxation's first steps, and DFT finished it. No distortion of lower symmetry was looked for, except any that an order of spins or orbitals brings, so the crystal may be unstable against one.", "The hull is built from a list of measured and predicted phases of these elements, in the same method. Most of those were relaxed by a learned potential and then loosely by DFT, which in a few left the potential's cell as it was.", "In our tests the cohesive energies of 22 transition metals missed by 0.4 eV per atom on average, and a compound carries its elements' errors in proportion.", "The states at the Fermi level are averaged over about 0.1 eV.", "Our list of phases has no other structure of this formula, so none was compared.", "The relaxed crystal is itself among the listed phases, one from the Materials Project.", "r²SCAN puts the magnetic metals Cr, Fe and Co too low in energy beside many of their compounds, so one that has been made can seem unstable, most of all where that element is among its competing phases. In our tests, the formation energies of CoSb, Co₂P, Zr₂Co, HfCo₂, FeGe, FeSi and Cr₃Si lay about 0.1 to 0.2 eV per atom above measured ones, but those of Pt's alloys with Cr or Fe (CrPt₃, FePt, FePt₃ and Fe₃Pt) lay about as far below.", "r²SCAN can give a metal moments that are too large, or that the real one lacks, and can choose the wrong order."], "values": {"formation_energy_eV_per_atom": -0.451, "energy_above_hull_meV_per_atom": 21, "cohesive_energy_eV_per_atom": 5.13, "band_gap_eV": 0.0, "states_at_fermi_level_per_eV_per_atom": 0.43, "unenhanced_sommerfeld_coefficient_mJ_per_K2_per_mol_of_atoms": 1.01, "density_g_per_cm3": 5.2, "volume_Å3_per_atom": 13.89, "magnetic_order": "antiferromagnetic", "kind_of_order_is_decided_in_this_method": true, "net_moment_μB_per_formula_unit": 0.0, "dimensions_of_bonding": 3, "is_polar": false, "nearest_neighbours_Å": {"Cr–C": 1.97, "Si–Si": 2.38, "Y–C": 2.67}, "neighbours": {"Y": "2 C at 2.67 Å (180° apart), 8 Si at 3.04 Å and 8 Cr at 3.32 Å", "Cr": "2 C at 1.97 Å (180° apart), 4 Si at 2.47 Å, 4 Cr at 2.79 Å and 4 Y at 3.32 Å", "Si": "1 Si at 2.38 Å, 4 Cr at 2.47 Å and 4 Y at 3.04 Å [1 more Si at 2.96 Å]", "C": "4 Cr at 1.97 Å and 2 Y at 2.67 Å [CCr₄Y₂ octahedron]"}, "shortest_distances_of_other_pairs_Å": {"Y–Y": 3.95}, "lowest_mixture_of_other_formulas": [{"formula": "YCr2Si2", "space_group": "I4/mmm", "share_of_atoms": 0.833, "formation_energy_eV_per_atom": -0.567, "structure_is_from": "the Materials Project"}, {"formula": "C", "share_of_atoms": 0.167}], "energy_above_that_mixture_meV_per_atom": 21}, "structure": {"cell": {"a": 3.949, "c": 5.343}, "sites": [["Y", "1a", 0, 0, 0], ["Cr", "2e", 0, 0.5, 0.5], ["Si", "2h", 0.5, 0.5, 0.2229], ["C", "1b", 0, 0, 0.5]], "relaxed_in": "r²SCAN", "before_relaxation": {"source": "a calculated one from the Materials Project", "space_group": "P4/mmm", "cell": {"a": 3.965, "c": 5.257}, "sites": [["Y", "1a", 0, 0, 0], ["Cr", "2e", 0, 0.5, 0.5], ["Si", "2h", 0.5, 0.5, 0.229], ["C", "1b", 0, 0, 0.5]]}}, "notes_on_the_results": {"notes": ["The formation energy is relative to hcp Y (ferromagnetic in r²SCAN, unlike the real metal; the moments lower that metal by about 40 meV per Y atom), antiferromagnetic bcc Cr, diamond Si and graphite."]}, "run_times": {"relaxation_and_ground_state": ["r²SCAN single point, 18 runs: from 3 s (6 atoms, 490 k-points, light settings) to 87 s (12 atoms, 560 k-points, spin-polarised) on 4 vCPUs, summing to 5.6 min.", "r²SCAN single point, 3 runs (spin-polarised, light settings): from 7 s (12 atoms, 245 k-points) to 20 s (24 atoms, 5×5×5 k-mesh) on 16 vCPUs (AMD EPYC), summing to 40 s.", "r²SCAN relaxation, 3 runs (spin-polarised): from 16 s (6 atoms, 490 k-points, 6 steps) to 67 s (12 atoms, 250 k-points, 6 steps) on 4 vCPUs, summing to 1.8 min.", "r²SCAN relaxation (6 atoms, 1,176 k-points, spin-polarised, 4 steps): 8 s on 16 vCPUs (AMD EPYC).", "r²SCAN single point, 2 runs (spin-polarised, light settings): 20 s (12 atoms, 256 k-points) and 28 s (6 atoms, 490 k-points) on 4 vCPUs (Intel Xeon 6975P-C).", "r²SCAN single point with band energies (12 atoms, 588 k-points, bands at 146 k-points, spin-polarised): 62 s on 4 vCPUs (Intel Xeon 6975P-C).", "Together these used 49 vCPU-minutes."]}}